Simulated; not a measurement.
{"subject": "A step of wet etching: the Ti–N bond of Ti(NH₂)₃–NHTi(NH₂)₃, attacked in water by HF, with 3 further water molecules", "context": "The cluster is a free molecule that stands for one site of a nitrogen-rich nitride of Ti, with no lattice to hold it. A metal starts with at most four neighbours here, fewer than it has in many solids, and so may react far more easily than its film. Its levels include its uptake of water, which is taken to be fast, so they aren't like for like with a nonmetal's. It can take up only the case's own few waters, which it shares with any second metal, so it may still have too few. The etchant is met in dilute HF. Clusters and etchants are crossed systematically, so this needn't be a workable etch, and one step's rate isn't a film's etch rate.", "cluster_smiles": "[NH2][Ti]([NH2])([NH2])[NH:2][Ti:1]([NH2])([NH2])[NH2]", "etchant_smiles": "[FH:3]", "numbered_atoms": "1 is the centre, 2 leaves it, and 3 or an atom like it attacks. Protons on N, O, S and halogens are free to move, so the names are of the starting forms.", "total_charge": 0, "method": {"search": "A learned potential (OrbMol-v2), with a correction for the solvent that we fitted to DFT, searched at random for the complexes, intermediates and saddles, with protons passing directly or by way of the other molecules. It kept only paths on which the named etchant breaks the named bond, though a water may bind the centre too, and which leave the cluster's other bonds whole. So an attack by another of the molecules, on another bond or on a capping group may be faster. It also left out structures with a further bridge to a metal, which can be much lower. Most of that search ran on a quicker network that we taught to copy the potential, which then refined the lowest. A second search tried more of the waters on each metal, and other ways of sharing them and their protons, at the minima and saddles of the likelier paths, and a third did so again at those that then seemed to decide the barrier. DFT converged those that seemed clearly lower, and ωB97M-V chose among them. B3LYP-D4 binds each of a metal's ligands about 10 kJ/mol more weakly than ωB97M-V. That, and its liking for H₃O⁺, were then allowed for in choosing those forms, the paths and the side wells. All structures are closed shells, so no path by way of radicals, or of the solid's own electrons and holes, was searched.", "structures_and_vibrations": "B3LYP-D4 in PySCF, in a C-PCM continuum of water with SMD's radii (but at least 2 Å for metals), then converged the lowest candidates, followed each saddle downhill to both its ends by relaxations in short steps, and gave the vibrations, by differences of its forces. Its basis is def2-SVP on H to F, and def2-TZVP on heavier atoms without the main groups' f functions, with diffuse functions on N, chalcogens and halogens. Every structure, vibration and energy here is from DFT or beyond. ", "energies": "Final energies are single points by PySCF, in the def2-TZVPD basis with density fitting, in SMD's continuum of water at 25 °C, with SMD18's radii for Br and I and at least 2 Å for each metal. Elements past Kr have def2's scalar-relativistic core potentials, and there is no other relativity, no spin–orbit coupling and no counterpoise correction. The second continuum is C-PCM, with 1.2 times the van der Waals radii (1.32 Å for H, and at least 2.4 Å for metals) and no surface tensions. The values in a vacuum are on the same structures. There most ions with two or more negative charges don't bind their last electrons, which only the basis holds in. CCSD(T) is a composite estimate of its basis limit in a vacuum, with ωB97M-V's solvation energy added: Hartree–Fock in quadruple zeta, MP2's correlation extrapolated from triple and quadruple zeta (both by PySCF), and Psi4's DLPNO-CCSD(T) less its local MP2 in triple zeta, with its normal cut-offs, but for a tight one on pairs and looser ones on triples. The bases are jun-cc-pV(n+d)Z for H, B to F and Al to Cl, cc-pwCVnZ for the d block, and aug-cc-pwCVnZ less its highest diffuse shell for the heavier p block, with core potentials from Cu on. The d block's outer cores and the heavier p block's d shells are correlated, and other cores are frozen. On 14 small reactions of ours, the local approximation was 0.014 eV (0.6% of their mean size) from canonical CCSD(T) on average, and at most 0.04 eV (3%), and bound every complex a little too weakly.", "charges_and_bond_orders": "Charges, Wiberg's bond orders (both in intrinsic atomic orbitals) and frontier levels are ωB97M-V's in SMD. Atoms are numbered by their lines in that point's own structure, and angles are in degrees.", "free_energies": "A free energy adds to each method's energy the zero-point and thermal terms of a rigid rotor and harmonic oscillator, with Grimme's free-rotor entropy for soft modes, at 1 mol/L. Each state is the lowest arrangement that was found for it, with no symmetry number or entropy of conformers, so values are for one bond. Changes of conformer and of hydrogen bonds, the moves of protons away from an intermediate's centre or within the reactants' and products' complexes, and a metal's uptake of water are all taken to be fast.", "barriers_and_rates": "The barrier is the largest rise in free energy along the path, from the separate reactants, their complex, or any intermediate that is reached before that rise's top. B3LYP-D4, with estimated thermal terms, judges which minima off the path are so reached. But where such a minimum seemed deep enough to raise the barrier, and its way in lay within about 30 kJ/mol of that top, ωB97M-V at 25 °C settles it for all methods. Every method's barrier is along the path that is lowest by ωB97M-V, which needn't be its own lowest. Rates are Eyring's, with no tunnelling or recrossing. The continuum is that of pure water at 25 °C at every temperature, which is a rough stand-in for a hot or concentrated bath, and its own entropy is counted in the energy. Bringing molecules together costs a gas's entropy here, so a barrier from the separate reactants probably grows too fast with temperature, by roughly 15 kJ/mol in 100 K, and these rates give no reliable activation energy."}, "known_errors": "These calculations missed their check against measurements, in every method. On 31 measured rates of molecules in water, ωB97M-V's barriers are 13 kJ/mol (17%) off on average, which is over a hundredfold in rate. It orders 49 of 53 clearly different pairs of molecules' rates rightly, but its differences are about as far off as the measured ones are large. Against 19 etch rates of Si, Ge and their compounds, each taken as one site's barrier, it's 27 kJ/mol (30%) off, and orders only 16 of 21 clear pairs rightly, so it doesn't predict selectivities. Its 22 activation energies are 30 kJ/mol (51%) too low on average. No molecule tested an oxidation, fluoride's attack on Si, or any bond of Si or Ge but Si–O, and nothing tested HfO₂, ZrO₂, a low-k film or any III–V compound but AlN. For metals, ωB97M-V's barriers are 15 kJ/mol (29%) too low on average for eight exchanges on dissolved Al and Ga. Against nine etch rates of metals' oxides they are 44 (54%) too low, and order only 8 of 14 clear pairs rightly. In our own tests, three new searches in place of the one, with an earlier and less thorough way of following them up, moved 102 barriers by 4 kJ/mol (6%) on average, 13 of them by over 10, and by at most 26. Converging and vibrating the structures again in a triple-zeta basis on every atom moved 21 smaller cases' barriers by 1.2 kJ/mol (1.4%) on average, and by at most 4. The forces leave out the grid's response. Adding it, on a finer grid, moved 34 structures' free energies by 0.3 kJ/mol on average (0.4% of a typical barrier), and by at most 3.", "separate_reactants": {"about": "The zero of every level is the cluster alone at 1 mol/L, and the etchant together with its waters at 1 mol/L, each in the continuum. The cluster's form has N(Ti)(Ti) and NH₃(Ti) in place of the named form's NH(Ti)(Ti) and NH₂(Ti), since none was found that is clearly lower by ωB97M-V. Its metal has taken up no more water there, so the other levels include any that it then binds.", "cluster": {"centre": "Ti6", "centre's_charge": 1.23, "centre's_neighbours": [{"atoms": "Ti6–N5", "group": "N(Ti), which leaves", "length_ang": 1.759, "bond_order": 1.61, "charge": -0.86, "hydrogen_bonds_accepted": 0}, {"atoms": "Ti6–N7", "group": "NH₂", "length_ang": 1.918, "bond_order": 0.99, "charge": -0.95, "hydrogen_bonds_accepted": 0, "angle_from_the_leaving_atom": 112}, {"atoms": "Ti6–N8", "group": "NH₃", "length_ang": 2.16, "bond_order": 0.41, "charge": -0.79, "hydrogen_bonds_accepted": 0, "angle_from_the_leaving_atom": 105}, {"atoms": "Ti6–N9", "group": "NH₂", "length_ang": 1.919, "bond_order": 0.99, "charge": -0.95, "hydrogen_bonds_accepted": 0, "angle_from_the_leaving_atom": 112}], "highest_filled_eV": -8.664, "lowest_empty_eV": 0.564, "imaginary_modes_counted_as_real_per_cm": ["62i"]}, "etchant_with_its_waters": {"molecules": "HF + 3 H₂O", "highest_filled_eV": -11.694}}, "mechanism": "binding first: the metal takes a new group, beside its waters or in place of one, and the bond breaks afterwards", "lowest_path_found": [{"point": "the reactants' complex", "molecules": "Ti₂H₂₀N₇O₃⁺ + F⁻", "free_energy_at_25_C_kJ_per_mol": {"ωB97M-V": -397.5, "PBE0-D3(BJ)": -375.5, "r²SCAN-D4": -392.4, "LC-ωPBE-D3(BJ)": -430.7, "ωB97M-V in C-PCM": -375.7}, "energy_without_thermal_terms_by_ωB97M-V_kJ_per_mol": -511.3, "centre": "Ti6", "centre's_charge": 1.29, "centre's_neighbours": [{"atoms": "Ti6–N5", "group": "NH₂(Ti), which leaves", "length_ang": 2.142, "bond_order": 0.48, "charge": -0.93, "hydrogen_bonds_accepted": 0}, {"atoms": "Ti6–N7", "group": "NH₃", "length_ang": 2.231, "bond_order": 0.37, "charge": -0.81, "hydrogen_bonds_accepted": 0, "angle_from_the_leaving_atom": 144}, {"atoms": "Ti6–N8", "group": "NH₃", "length_ang": 2.297, "bond_order": 0.31, "charge": -0.81, "hydrogen_bonds_accepted": 0, "angle_from_the_leaving_atom": 82}, {"atoms": "Ti6–N9", "group": "NH₂", "length_ang": 1.938, "bond_order": 0.96, "charge": -0.93, "hydrogen_bonds_accepted": 0, "angle_from_the_leaving_atom": 98}, {"atoms": "Ti6–O12", "group": "O", "length_ang": 1.663, "bond_order": 1.87, "charge": -0.74, "hydrogen_bonds_accepted": 0, "angle_from_the_leaving_atom": 106}], "imaginary_modes_counted_as_real_per_cm": ["28i"]}, {"point": "saddle 1", "what": "Between the two ends of its descents, Ti6–F10 forms.", "unstable_mode_per_cm": "71i", "that_mode_mostly_changes": ["Ti6–F10"], "free_energy_at_25_C_kJ_per_mol": {"ωB97M-V": -381.5, "PBE0-D3(BJ)": -358.2, "r²SCAN-D4": -377.3, "LC-ωPBE-D3(BJ)": -413.1, "ωB97M-V in C-PCM": -352.1}, "energy_without_thermal_terms_by_ωB97M-V_kJ_per_mol": -490.2, "centre": "Ti6", "centre's_charge": 1.29, "centre's_neighbours": [{"atoms": "Ti6–N5", "group": "NH₂(Ti), which leaves", "length_ang": 2.149, "bond_order": 0.47, "charge": -0.92, "hydrogen_bonds_accepted": 0}, {"atoms": "Ti6–N7", "group": "NH₃", "length_ang": 2.224, "bond_order": 0.36, "charge": -0.79, "hydrogen_bonds_accepted": 0, "angle_from_the_leaving_atom": 155}, {"atoms": "Ti6–N8", "group": "NH₃", "length_ang": 2.25, "bond_order": 0.32, "charge": -0.81, "hydrogen_bonds_accepted": 0, "angle_from_the_leaving_atom": 81}, {"atoms": "Ti6–N9", "group": "NH₂", "length_ang": 1.929, "bond_order": 0.99, "charge": -0.93, "hydrogen_bonds_accepted": 0, "angle_from_the_leaving_atom": 96}, {"atoms": "Ti6–F10", "group": "F", "length_ang": 2.813, "bond_order": 0.07, "charge": -0.78, "hydrogen_bonds_accepted": 2, "angle_from_the_leaving_atom": 94}, {"atoms": "Ti6–O12", "group": "O", "length_ang": 1.664, "bond_order": 1.87, "charge": -0.75, "hydrogen_bonds_accepted": 0, "angle_from_the_leaving_atom": 101}], "other_imaginary_modes_counted_as_real_per_cm": ["21i"]}, {"point": "intermediate 1", "what": "an intermediate with the bond whole, and a new group other than water on the metal", "molecules": "Ti₂H₂₀N₇O₃F", "free_energy_at_25_C_kJ_per_mol": {"ωB97M-V": -417.6, "PBE0-D3(BJ)": -391.3, "r²SCAN-D4": -410.8, "LC-ωPBE-D3(BJ)": -445.6, "ωB97M-V in C-PCM": -397.2}, "energy_without_thermal_terms_by_ωB97M-V_kJ_per_mol": -522.1, "centre": "Ti6", "centre's_charge": 1.34, "centre's_neighbours": [{"atoms": "Ti6–N5", "group": "NH₂(Ti), which leaves", "length_ang": 2.169, "bond_order": 0.45, "charge": -0.93, "hydrogen_bonds_accepted": 0}, {"atoms": "Ti6–N7", "group": "NH₃", "length_ang": 2.281, "bond_order": 0.32, "charge": -0.78, "hydrogen_bonds_accepted": 0, "angle_from_the_leaving_atom": 161}, {"atoms": "Ti6–N8", "group": "NH₃", "length_ang": 2.683, "bond_order": 0.13, "charge": -0.84, "hydrogen_bonds_accepted": 0, "angle_from_the_leaving_atom": 82}, {"atoms": "Ti6–N9", "group": "NH₂", "length_ang": 1.97, "bond_order": 0.85, "charge": -0.96, "hydrogen_bonds_accepted": 1, "angle_from_the_leaving_atom": 97}, {"atoms": "Ti6–F10", "group": "F", "length_ang": 1.946, "bond_order": 0.51, "charge": -0.67, "hydrogen_bonds_accepted": 0, "angle_from_the_leaving_atom": 87}, {"atoms": "Ti6–O12", "group": "O", "length_ang": 1.683, "bond_order": 1.75, "charge": -0.78, "hydrogen_bonds_accepted": 1, "angle_from_the_leaving_atom": 100}], "imaginary_modes_counted_as_real_per_cm": ["25i"]}, {"point": "saddle 2", "what": "Between the two ends of its descents, Ti6–N5 breaks.", "unstable_mode_per_cm": "39i", "that_mode_mostly_changes": ["N5–Ti6"], "free_energy_at_25_C_kJ_per_mol": {"ωB97M-V": -391.6, "PBE0-D3(BJ)": -366.5, "r²SCAN-D4": -390.7, "LC-ωPBE-D3(BJ)": -415.3, "ωB97M-V in C-PCM": -367.8}, "energy_without_thermal_terms_by_ωB97M-V_kJ_per_mol": -491.3, "centre": "Ti6", "centre's_charge": 1.32, "centre's_neighbours": [{"atoms": "Ti6–N5", "group": "NH₂(Ti), which leaves", "length_ang": 3.323, "bond_order": 0.04, "charge": -0.94, "hydrogen_bonds_accepted": 0}, {"atoms": "Ti6–N7", "group": "NH₃", "length_ang": 2.212, "bond_order": 0.36, "charge": -0.78, "hydrogen_bonds_accepted": 0, "angle_from_the_leaving_atom": 72}, {"atoms": "Ti6–N8", "group": "NH₃", "length_ang": 2.2, "bond_order": 0.38, "charge": -0.79, "hydrogen_bonds_accepted": 0, "angle_from_the_leaving_atom": 88}, {"atoms": "Ti6–N9", "group": "NH₂", "length_ang": 1.937, "bond_order": 0.95, "charge": -0.96, "hydrogen_bonds_accepted": 0, "angle_from_the_leaving_atom": 73}, {"atoms": "Ti6–F10", "group": "F", "length_ang": 1.943, "bond_order": 0.48, "charge": -0.63, "hydrogen_bonds_accepted": 1, "angle_from_the_leaving_atom": 76}, {"atoms": "Ti6–O12", "group": "O", "length_ang": 1.663, "bond_order": 1.86, "charge": -0.76, "hydrogen_bonds_accepted": 0, "angle_from_the_leaving_atom": 170}]}, {"point": "the products' complex", "molecules": "TiH₁₂N₄O₂ + TiH₈N₃OF", "free_energy_at_25_C_kJ_per_mol": {"ωB97M-V": -404.6, "PBE0-D3(BJ)": -388.5, "r²SCAN-D4": -409.0, "LC-ωPBE-D3(BJ)": -437.0, "ωB97M-V in C-PCM": -372.1}, "energy_without_thermal_terms_by_ωB97M-V_kJ_per_mol": -513.9, "centre": "Ti6", "centre's_charge": 1.4, "centre's_neighbours": [{"atoms": "Ti6–N5", "group": "NH₃(Ti), which leaves", "length_ang": 6.343, "bond_order": 0, "charge": -0.79, "hydrogen_bonds_accepted": 0}, {"atoms": "Ti6–N7", "group": "NH₃", "length_ang": 2.19, "bond_order": 0.37, "charge": -0.82, "hydrogen_bonds_accepted": 0}, {"atoms": "Ti6–N8", "group": "NH₃", "length_ang": 2.197, "bond_order": 0.37, "charge": -0.81, "hydrogen_bonds_accepted": 0}, {"atoms": "Ti6–N9", "group": "NH₂", "length_ang": 1.991, "bond_order": 0.72, "charge": -1.0, "hydrogen_bonds_accepted": 1}, {"atoms": "Ti6–F10", "group": "F", "length_ang": 1.877, "bond_order": 0.63, "charge": -0.6, "hydrogen_bonds_accepted": 0}, {"atoms": "Ti6–O12", "group": "O", "length_ang": 1.671, "bond_order": 1.79, "charge": -0.79, "hydrogen_bonds_accepted": 0}], "imaginary_modes_counted_as_real_per_cm": ["37i"]}], "barrier": {"at_25_C_kJ_per_mol": {"ωB97M-V": 40.8, "PBE0-D3(BJ)": 40.8, "r²SCAN-D4": 39.5, "LC-ωPBE-D3(BJ)": 49.4, "ωB97M-V in C-PCM": 29.3}, "range_over_the_methods_kJ_per_mol": 20.1, "that_range_as_percent_of_ωB97M-V's_barrier": 49, "by_ωB97M-V_it_runs": "from intermediate 2, a side well that is reached more easily than that top, to saddle 2", "its_parts_by_ωB97M-V_kJ_per_mol": {"energy_in_a_vacuum": -5.8, "the_continuum": 58.5, "zero_point_energy": -12.4, "thermal_enthalpy": 0.5, "minus_T_times_entropy": -0.1}, "the_same_rise_by_the_structures'_B3LYP-D4_kJ_per_mol": 31.8}, "rates": [{"celsius": 25, "barrier_by_ωB97M-V_kJ_per_mol": 40.8, "log10_of_the_rate_per_second_with_1_mol_per_L_of_etchant": {"ωB97M-V": 5.6, "PBE0-D3(BJ)": 5.6, "r²SCAN-D4": 5.9, "LC-ωPBE-D3(BJ)": 4.1, "ωB97M-V in C-PCM": 7.7}}, {"celsius": 80, "barrier_by_ωB97M-V_kJ_per_mol": 40.8, "log10_of_the_rate_per_second_with_1_mol_per_L_of_etchant": {"ωB97M-V": 6.8, "PBE0-D3(BJ)": 6.8, "r²SCAN-D4": 7.0, "LC-ωPBE-D3(BJ)": 5.6, "ωB97M-V in C-PCM": 8.5}}], "other_minima": [{"point": "intermediate 2", "what": "an intermediate with the bond whole, and a new group other than water on the metal", "molecules": "Ti₂H₂₀N₇O₃F", "free_energy_at_25_C_kJ_per_mol": {"ωB97M-V": -432.4, "PBE0-D3(BJ)": -407.3, "r²SCAN-D4": -430.1, "LC-ωPBE-D3(BJ)": -464.7, "ωB97M-V in C-PCM": -391.9}, "energy_without_thermal_terms_by_ωB97M-V_kJ_per_mol": -544.0, "centre": "Ti6", "centre's_charge": 1.4, "centre's_neighbours": [{"atoms": "Ti6–N5", "group": "NH₂(Ti), which leaves", "length_ang": 2.096, "bond_order": 0.54, "charge": -0.93, "hydrogen_bonds_accepted": 0}, {"atoms": "Ti6–N7", "group": "NH₃", "length_ang": 2.211, "bond_order": 0.36, "charge": -0.81, "hydrogen_bonds_accepted": 0, "angle_from_the_leaving_atom": 93}, {"atoms": "Ti6–N8", "group": "NH₃", "length_ang": 2.251, "bond_order": 0.33, "charge": -0.79, "hydrogen_bonds_accepted": 0, "angle_from_the_leaving_atom": 163}, {"atoms": "Ti6–N9", "group": "NH₃", "length_ang": 2.408, "bond_order": 0.2, "charge": -0.85, "hydrogen_bonds_accepted": 0, "angle_from_the_leaving_atom": 80}, {"atoms": "Ti6–F10", "group": "F", "length_ang": 1.884, "bond_order": 0.63, "charge": -0.6, "hydrogen_bonds_accepted": 0, "angle_from_the_leaving_atom": 96}, {"atoms": "Ti6–O12", "group": "O", "length_ang": 1.672, "bond_order": 1.83, "charge": -0.76, "hydrogen_bonds_accepted": 0, "angle_from_the_leaving_atom": 99}], "imaginary_modes_counted_as_real_per_cm": ["18i"]}], "ways_into_side_wells": [{"from": "intermediate 1", "to": "intermediate 2", "point": "saddle 3", "what": "Between the two ends of its descents, H30 moves from O13 to N7.", "unstable_mode_per_cm": "872i", "that_mode_mostly_changes": ["N7–H30", "O13–H30"], "free_energy_at_25_C_kJ_per_mol": {"ωB97M-V": -414.2, "PBE0-D3(BJ)": -395.0, "r²SCAN-D4": -420.2, "LC-ωPBE-D3(BJ)": -447.2, "ωB97M-V in C-PCM": -384.0}, "energy_without_thermal_terms_by_ωB97M-V_kJ_per_mol": -510.3, "centre": "Ti6", "centre's_charge": 1.39, "centre's_neighbours": [{"atoms": "Ti6–N5", "group": "NH₂(Ti), which leaves", "length_ang": 2.133, "bond_order": 0.49, "charge": -0.93, "hydrogen_bonds_accepted": 0}, {"atoms": "Ti6–N7", "group": "NH₂", "length_ang": 2.085, "bond_order": 0.55, "charge": -0.92, "hydrogen_bonds_accepted": 1, "angle_from_the_leaving_atom": 96}, {"atoms": "Ti6–N8", "group": "NH₃", "length_ang": 2.258, "bond_order": 0.32, "charge": -0.79, "hydrogen_bonds_accepted": 0, "angle_from_the_leaving_atom": 165}, {"atoms": "Ti6–N9", "group": "NH₃", "length_ang": 2.464, "bond_order": 0.18, "charge": -0.83, "hydrogen_bonds_accepted": 0, "angle_from_the_leaving_atom": 81}, {"atoms": "Ti6–F10", "group": "F", "length_ang": 1.916, "bond_order": 0.57, "charge": -0.64, "hydrogen_bonds_accepted": 0, "angle_from_the_leaving_atom": 92}, {"atoms": "Ti6–O12", "group": "O", "length_ang": 1.679, "bond_order": 1.78, "charge": -0.77, "hydrogen_bonds_accepted": 1, "angle_from_the_leaving_atom": 97}], "other_changing_bonds": [{"atoms": "N7–H30", "length_ang": 1.376, "bond_order": 0.36}, {"atoms": "O13–H30", "length_ang": 1.15, "bond_order": 0.49}]}], "net_reaction": {"about": "That bond's reaction with the neutral reagent, between separate molecules in the continuum with no explicit water, each at 1 mol/L but for water, which is pure. The form of [NH2][Ti]([NH2])([NH2])[NH][Ti]([NH2])([NH2])[NH2] that is used has N(Ti)(Ti) and NH₃(Ti) in place of the named form's NH(Ti)(Ti) and NH₂(Ti), since none was found that is clearly lower by ωB97M-V. Against eight measured equilibria, ωB97M-V's net reactions are 28 kJ/mol (109%) too favourable for the four in which HF replaces a borate's OH, and 6 (47%) off on average for the rest. Against the NBS tables (Wagman et al., J. Phys. Chem. Ref. Data 11, Suppl. 2, 1982), ωB97M-V in SMD hydrates a lone HF 14 kJ/mol (43%) too weakly, and a water 4 kJ/mol (16%) too strongly, which by itself makes the side with HF too high.", "smiles": "F + [NH2][Ti]([NH2])([NH2])[NH][Ti]([NH2])([NH2])[NH2] >> [NH2][Ti]([NH2])([NH2])[F] + [NH2][Ti]([NH2])([NH2])[NH2]", "free_energy_at_25_C_kJ_per_mol": {"ωB97M-V": -100.0, "PBE0-D3(BJ)": -91.4, "r²SCAN-D4": -94.9, "LC-ωPBE-D3(BJ)": -103.6, "CCSD(T)": -54.6, "ωB97M-V in C-PCM": -99.6}, "energy_without_thermal_terms_by_ωB97M-V_kJ_per_mol": -80.8}, "other_saddles_or_held_points": {"about": "These are the structures' own B3LYP-D4 energies, with no thermal terms, above the reactants' complex. None is on the paths above.", "list": [{"between": ["the products' complex", "intermediate 2"], "is_a_saddle": true, "energy_kJ_per_mol": 21.5, "changing_bonds_ang": ["N–Ti 3.28"]}, {"between": ["the reactants' complex", "intermediate 2"], "is_a_saddle": true, "energy_kJ_per_mol": 35.9, "changing_bonds_ang": ["Ti–F 3.15"]}]}, "starts_in_the_search": 12510, "series": ["M(NH₂)₃–NHM(NH₂)₃, in which what changes is the element M", "Ti(NH₂)₃–NHTi(NH₂)₃ with each etchant"], "structures_ang": {"the separate cluster": ["N 2.325 -2.134 0.810", "Ti 0.599 -1.329 1.126", "N 0.876 0.056 2.472", "N -0.730 -2.518 1.861", "N -0.024 -0.660 -0.457", "Ti -0.499 0.950 -0.985", "N 0.968 2.184 -0.927", "N -0.995 0.728 -3.076", "N -2.111 1.529 -0.122", "H 2.851 -2.657 1.512", "H 2.803 -2.211 -0.088", "H 1.640 0.731 2.434", "H 0.125 0.445 3.043", "H -1.644 -2.730 1.460", "H -0.568 -3.133 2.661", "H -1.318 1.605 -3.498", "H 1.939 1.999 -0.675", "H 0.845 3.192 -1.050", "H -1.740 0.040 -3.222", "H -0.193 0.414 -3.630", "H -2.703 1.005 0.523", "H -2.448 2.494 -0.171"], "the reactants' complex": ["N -1.581 -2.568 -1.464", "Ti -0.728 -0.553 -1.028", "N -2.760 0.114 -1.829", "N -2.057 -0.902 0.956", "N -0.587 1.412 -0.218", "Ti 1.072 1.477 1.136", "N 3.025 0.521 1.635", "N 2.245 1.506 -0.838", "N 0.200 0.656 2.660", "F 3.137 -1.191 -0.608", "O 0.005 -0.329 -2.519", "O 1.232 3.068 1.594", "O 0.656 -1.173 0.084", "H -2.523 -2.714 -1.093", "H -1.625 -2.761 -2.468", "H -3.517 0.153 -1.143", "H -3.092 -0.480 -2.594", "H -1.653 -0.276 1.661", "H -1.946 -1.850 1.324", "H -0.493 2.110 -0.960", "H 3.033 0.104 2.567", "H 3.213 -0.225 0.940", "H 2.626 0.560 -1.009", "H 3.039 2.148 -0.787", "H -0.025 1.137 3.531", "H 0.157 -0.351 2.823", "H -1.432 1.674 0.295", "H 1.698 1.775 -1.657", "H 1.599 -1.257 -0.242", "H 3.811 1.176 1.595", "H -3.062 -0.720 0.929", "H -2.675 1.056 -2.219", "H -0.992 -3.298 -1.054"], "saddle 1": ["N -1.984 -2.611 -1.689", "Ti -0.804 -0.810 -1.061", "N -2.719 0.157 -1.889", "N -2.272 -0.919 0.911", "N -0.391 1.076 -0.192", "Ti 1.281 1.422 1.113", "N 3.405 1.276 1.756", "N 2.358 1.545 -0.859", "N 0.628 0.332 2.563", "F 2.606 -0.936 0.342", "O 0.058 -0.572 -2.486", "O 0.993 2.987 1.602", "O 0.279 -1.893 0.006", "H -2.817 -2.780 -1.119", "H -2.299 -2.566 -2.662", "H -3.583 -0.157 -1.439", "H -2.828 -0.025 -2.889", "H -1.675 -0.575 1.669", "H -2.531 -1.875 1.162", "H -0.356 1.771 -0.942", "H 3.521 1.311 2.770", "H 3.642 0.329 1.434", "H 2.696 0.576 -0.931", "H 3.170 2.166 -0.889", "H 0.247 0.661 3.449", "H 0.689 -0.687 2.581", "H -1.189 1.354 0.385", "H 1.793 1.746 -1.685", "H 1.236 -1.596 0.099", "H 4.072 1.935 1.349", "H -3.132 -0.367 0.937", "H -2.694 1.174 -1.784", "H -1.403 -3.449 -1.611"], "intermediate 1": ["N 1.080 2.119 -0.237", "Ti 0.456 1.276 1.760", "N 1.826 -0.494 0.910", "N 2.443 2.193 2.307", "N -1.012 0.099 0.798", "Ti -1.409 -0.236 -1.309", "N -2.257 -1.131 -3.227", "N -1.605 -2.780 -0.480", "N 0.362 -0.968 -1.769", "F -3.289 -0.336 -0.821", "O 0.533 0.291 3.398", "O -1.230 1.335 -1.883", "O -0.468 2.625 2.131", "H 1.235 3.128 -0.190", "H 0.311 1.958 -0.906", "H 1.779 -1.323 1.506", "H 2.817 -0.305 0.752", "H 2.648 3.070 1.821", "H 2.454 2.405 3.307", "H -1.914 0.408 1.170", "H -3.185 -0.756 -3.436", "H -2.360 -2.146 -3.157", "H -2.435 -2.898 0.103", "H -1.688 -3.453 -1.245", "H 0.583 -1.962 -1.810", "H 1.037 -0.465 -2.346", "H -0.892 -0.846 1.173", "H -0.805 -3.079 0.082", "H 0.080 0.689 4.154", "H -1.665 -0.951 -4.041", "H 3.237 1.570 2.135", "H 1.411 -0.746 -0.003", "H 1.922 1.709 -0.647"], "saddle 2": ["N 0.449 3.247 -1.414", "Ti 0.467 1.083 -0.585", "N 2.417 1.177 -1.807", "N -0.412 0.711 -3.066", "N 0.464 -0.873 -0.596", "Ti -1.091 -1.625 2.243", "N -1.589 -3.178 0.748", "N -0.563 0.388 2.960", "N 0.744 -2.215 2.425", "F -2.417 -0.624 1.235", "O -1.393 1.454 -0.229", "O -1.840 -2.271 3.580", "O 1.275 1.380 0.869", "H 0.575 3.308 -2.427", "H -0.450 3.686 -1.203", "H 2.278 1.152 -2.819", "H 3.002 0.373 -1.572", "H -0.770 1.561 -3.508", "H 0.255 0.300 -3.723", "H 0.096 -1.404 -1.386", "H -2.595 -3.241 0.569", "H -1.264 -4.113 1.002", "H 0.091 0.820 2.285", "H -1.370 1.010 3.047", "H 1.071 -2.786 3.205", "H 1.550 -1.958 1.855", "H 1.136 -1.459 -0.104", "H -0.093 0.368 3.866", "H -1.828 0.755 0.300", "H -1.144 -2.936 -0.141", "H -1.200 0.063 -3.010", "H 2.974 2.011 -1.605", "H 1.172 3.835 -0.992"], "the products' complex": ["N 0.457 0.429 -3.243", "Ti -0.419 0.648 -0.898", "N -0.103 -1.543 -0.856", "N -2.333 -0.097 -2.341", "N -0.968 2.659 -1.731", "Ti 0.696 -1.120 3.083", "N -0.283 0.838 3.002", "N 2.245 0.052 2.058", "N 1.142 -2.497 1.717", "F -1.050 -1.781 3.285", "O -1.474 0.741 0.469", "O 1.475 -1.340 4.545", "O 1.158 1.083 -0.346", "H 0.621 -0.540 -3.524", "H 1.355 0.909 -3.327", "H 0.512 -1.874 -1.603", "H 0.332 -1.845 0.043", "H -2.743 0.646 -2.911", "H -2.085 -0.849 -2.987", "H -1.938 2.714 -2.054", "H -1.011 0.914 3.716", "H -0.756 0.891 2.066", "H 1.884 0.451 1.162", "H 3.061 -0.521 1.831", "H 2.115 -2.694 1.473", "H -0.865 3.371 -1.004", "H -0.381 2.956 -2.514", "H 2.590 0.833 2.623", "H 0.670 -3.399 1.821", "H 0.317 1.660 3.099", "H -3.088 -0.457 -1.751", "H -0.976 -2.068 -0.949", "H -0.158 0.832 -3.954"], "intermediate 2": ["N 0.867 -1.593 3.337", "Ti 0.325 -0.670 1.342", "N -1.670 -2.247 1.556", "N -1.296 0.428 2.903", "N -0.961 0.218 -0.186", "Ti -0.439 0.631 -2.173", "N 1.458 -0.497 -2.045", "N 0.590 1.450 -4.000", "N 0.974 2.211 -1.030", "F -1.617 2.086 -2.384", "O 1.420 0.662 1.470", "O -1.226 -0.633 -2.933", "O 1.119 -1.896 0.402", "H 0.289 -2.395 3.600", "H 0.815 -0.929 4.113", "H -1.536 -2.977 2.259", "H -2.563 -1.799 1.772", "H -0.869 1.240 3.354", "H -1.628 -0.182 3.653", "H -1.826 -0.326 -0.217", "H 1.420 -1.083 -1.182", "H 1.580 -1.128 -2.839", "H 1.329 2.126 -3.793", "H 1.012 0.722 -4.582", "H 1.844 2.486 -1.490", "H 1.226 1.785 -0.123", "H -1.226 1.117 0.226", "H -0.091 1.936 -4.590", "H 0.467 3.075 -0.829", "H 2.305 0.072 -1.985", "H -2.130 0.770 2.420", "H -1.795 -2.731 0.664", "H 1.832 -1.930 3.308"], "saddle 3": ["N 0.858 -2.104 3.055", "Ti 0.075 -0.360 1.856", "N -0.046 -2.321 0.110", "N -1.991 -1.448 2.306", "N -1.066 0.635 0.324", "Ti -0.459 0.872 -1.707", "N 1.521 0.291 -1.411", "N 0.291 1.680 -3.678", "N 0.546 2.910 -0.755", "F -1.901 2.081 -2.070", "O -0.075 0.682 3.180", "O -1.033 -0.600 -2.277", "O 1.675 0.027 1.094", "H 0.365 -2.227 3.943", "H 1.843 -1.955 3.288", "H -0.605 -3.143 0.350", "H -0.434 -1.928 -0.755", "H -2.417 -1.873 1.480", "H -2.667 -0.772 2.670", "H -1.979 0.177 0.264", "H 1.789 -0.573 -1.888", "H 2.230 0.984 -1.656", "H 0.928 1.035 -4.151", "H -0.487 1.857 -4.318", "H 1.182 3.411 -1.380", "H 1.083 2.690 0.087", "H -1.271 1.567 0.695", "H 0.793 2.566 -3.577", "H -0.174 3.581 -0.478", "H 1.648 0.101 -0.054", "H -1.920 -2.188 3.008", "H 0.891 -2.658 -0.115", "H 0.805 -2.996 2.559"]}, "run_times": ["search by a learned potential (OrbMol-v2) plus a model of solvation (33 atoms): 1,079 s on 32 vCPUs (AMD EPYC).", "convergence of saddles, with the descents to their ends, by B3LYP-D4 in C-PCM water, in PySCF, 9 runs (33 atoms): 652 to 2,013 s each on 16 vCPUs (AMD EPYC, Intel Xeon).", "relaxation of the lowest candidates by B3LYP-D4 in C-PCM water, in PySCF, 7 runs (33 atoms): 303 to 1,355 s each on 16 vCPUs (AMD EPYC, Intel Xeon).", "search by a learned potential (OrbMol-v2) plus a model of solvation, 11 runs (11 to 33 atoms): 29 to 1,995 s each on 16 vCPUs (AMD EPYC).", "vibrations by B3LYP-D4 in C-PCM water, in PySCF, 9 runs (33 atoms): 1,105 to 1,623 s each on 32 vCPUs (AMD EPYC, Intel Xeon).", "def2-TZVPD single points in PySCF, in four functionals in SMD water, and in ωB97M-V also in C-PCM and a vacuum, 14 runs (33 atoms): 1,262 to 2,079 s each on 8 vCPUs (AMD EPYC, Intel Xeon).", "relaxation of the lowest candidates by B3LYP-D4 in C-PCM water, in PySCF, 3 runs (22 atoms): 422 to 673 s each on 8 vCPUs (AMD EPYC).", "vibrations by B3LYP-D4 in C-PCM water, in PySCF, 3 runs (22 atoms): 605 to 843 s each on 16 vCPUs (AMD EPYC, Intel Xeon).", "def2-TZVPD single points in PySCF, in four functionals in SMD water, and in ωB97M-V also in C-PCM and a vacuum, 10 runs (2 to 22 atoms): 11 to 922 s each on 4 vCPUs (AMD EPYC, Intel Xeon).", "relaxation of the lowest candidates by B3LYP-D4 in C-PCM water, in PySCF, 10 runs (2 to 13 atoms): 12 to 206 s each on 4 vCPUs (AMD EPYC, Intel Xeon).", "vibrations by B3LYP-D4 in C-PCM water, in PySCF, 7 runs (2 to 13 atoms): 7 to 375 s each on 4 vCPUs (AMD EPYC, Intel Xeon).", "search by a learned potential (OrbMol-v2) plus a model of solvation (2 atoms): 11 s on 4 vCPUs (AMD EPYC)."]}